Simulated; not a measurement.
{"material": "amorphous SiO₂/largely crystalline HfO₂ with an oxide layer of Ge", "family": "dipole layers between amorphous silica and largely crystalline hafnia", "design": {"dopant": "Ge", "codopant": null, "share": 50}, "added_cations_1e14_per_cm2": {"Ge": 7.26}, "method": "Learned potentials made this structure. NEP89 quenched the two films, and PET-MAD relaxed them, and then, with every mass set to 25 u, melted the middle of the stack at 5000 K, held it at 3200 K for 4.5 ps, cooled it to 1400 K in 9 ps and then to 100 K, and relaxed it. r²SCAN at 500 eV (PAW, Γ point, dipole correction) then relaxed it for up to 12 steps, towards 0.12 eV/Å. Atoms tagged 0 stayed where the potentials put them, and those tagged 2 moved as one body. The undoped stacks' and crystalline oxides' values were calculated beforehand in the DFT code, with the same PAW files. A threshold shift is the vacuum step of a blank, which is the same stack with a layer of HfO₂, less this stack's.", "check_against_measurements": "This method missed its check: for six elements, differences between mean shifts were 0.32 V off, where 0.25 was allowed and predicting no change gives 0.44. That supports a large change's direction, and not its size. The other quantities are unchecked. No measured shift was compared for Ge.", "limits": "There is no silicon channel, gate metal or fixed charge, and the layer was put at the interface by hand. The potentials have no explicit long-range electrostatics. PET-MAD's energies favour large dipoles more than r²SCAN's do, so it probably exaggerates differences between layers. The slab's free faces can set its gap. The melt's height is fixed by an assumed volume for each oxide, which the added thickness mostly repeats.", "note": "This is one small glass. Its step scatters from glass to glass by 0.6 to 1.2 V, depending on the layer, so only the mean of many is a prediction. A state's shares are as the DFT code divides it among the atoms, and another division would give other shares.", "zero_of_the_shifts": "The blank only adds HfO₂ to HfO₂, which should shift nothing, yet its vacuum step lies 0.26 ± 0.05 V from that of the stack with no layer, for an unknown cause. So the zero of these shifts is unsure by about that much, and those from the blank were mostly more negative than the measured ones.", "threshold_shift_of_all_cells_V": {"mean": 0.011, "standard_error": 0.078, "cells": 122, "mean_from_the_stack_with_no_layer": 0.277}, "r2SCAN": {"vacuum_step_hafnia_less_silica_eV": -0.957, "slab_gap_eV": 3.705, "highest_filled_state_shares": {"O": 0.96, "Si": 0.0, "Hf": 0.04, "Ge": 0.0}, "lowest_empty_state_shares": {"O": 0.57, "Si": 0.03, "Hf": 0.17, "Ge": 0.23}, "threshold_shift_V": 0.209, "largest_force_left_eV_per_angstrom": 0.08, "dopants": {"Ge": {"effective_coordination_number": 4.16, "oxygen_bond_angstrom": 1.767, "share_of_its_oxygens_on_Si": 0.4, "share_of_its_oxygens_on_Hf": 0.53}}, "Si_O_Si_bridges": 42, "oxygens_on_one_Si": 12, "O_O_bonds": 0}, "structure_from_the_learned_potentials": {"cell_angstrom": [10.5, 10.5, 29.0], "elements": "O Si Si O Si Si O O O O O O O O Si Si O Si O O Si O Si O O O O O O O O O Si Si Si Si O Si O O O O O O O O O Si Si Si O O Si O Si Si Si O O Si O Si O O O O O O O O Si O O O O Hf O Hf Hf O O Hf O O Hf O O O O O O O O O Hf O O O O Hf Hf O Hf Hf Hf O O Hf O Hf O O Hf Hf Hf O Hf O Hf Hf O Hf O O O O O O O O O O O O Hf O O Hf O O Hf Hf O O O O O O Ge O O O Ge Ge O O O Ge Ge Ge O O O O O Ge Ge O", "tags": "001111010100100111101010100001111000001110011111100001000101111000001001212112212111211222221112121212211222212222211212111111122121111222211212111111111111111111111111", "positions_angstrom": [[3.792, 8.636, 7.654], [7.759, 6.128, 5.921], [9.855, 1.302, 9.52], [4.109, 7.975, 14.338], [0.122, 8.743, 8.997], [2.205, 9.614, 11.035], [2.529, 9.743, 5.725], [4.089, 5.42, 9.883], [0.84, 8.974, 7.529], [9.7, 7.386, 8.988], [9.82, 1.981, 8.057], [0.315, 0.647, 6.037], [1.162, 8.643, 10.257], [5.934, 2.507, 5.631], [5.158, 8.145, 8.396], [5.799, 0.452, 11.997], [7.989, 4.288, 12.099], [3.237, 1.008, 9.036], [4.602, 1.362, 12.624], [5.305, 6.587, 8.013], [10.268, 2.156, 14.614], [7.894, 6.068, 7.532], [5.113, 6.458, 10.648], [7.062, 10.428, 5.585], [6.635, 3.11, 9.827], [6.581, 5.103, 5.473], [7.075, 1.338, 7.783], [5.059, 8.904, 5.348], [7.426, 7.683, 5.512], [5.136, 7.99, 10.004], [0.151, 5.01, 12.643], [5.991, 0.649, 10.387], [7.438, 4.381, 10.523], [0.003, 4.905, 6.06], [1.467, 10.311, 6.81], [2.9, 5.617, 5.854], [6.392, 8.9, 7.653], [5.436, 4.038, 5.939], [2.238, 3.451, 12.258], [4.729, 6.793, 12.173], [8.684, 1.366, 10.671], [0.161, 3.307, 5.907], [8.515, 2.015, 5.734], [6.524, 5.712, 10.555], [1.619, 0.448, 11.792], [0.428, 2.285, 10.233], [3.065, 2.257, 10.038], [8.694, 0.853, 12.218], [6.104, 1.672, 9.094], [7.073, 1.446, 6.165], [10.377, 5.223, 7.659], [4.625, 1.343, 8.363], [3.629, 8.592, 6.018], [8.758, 4.84, 9.684], [6.535, 8.962, 6.014], [9.963, 1.967, 6.437], [4.356, 5.309, 8.278], [0.97, 3.218, 14.45], [9.2, 5.596, 5.339], [1.44, 4.327, 13.365], [3.263, 10.153, 9.932], [4.357, 8.273, 12.753], [9.925, 10.192, 9.272], [1.372, 5.433, 5.386], [4.016, 4.548, 5.267], [2.956, 5.472, 7.48], [5.168, 4.098, 7.554], [2.117, 0.875, 7.884], [9.742, 1.677, 13.153], [3.246, 7.139, 5.447], [9.157, 5.873, 8.512], [5.475, 9.399, 12.424], [4.284, 7.418, 23.733], [6.224, 9.119, 17.271], [0.787, 10.232, 23.688], [6.09, 8.849, 19.387], [4.122, 9.033, 19.924], [0.786, 3.613, 22.198], [4.287, 8.864, 22.211], [2.354, 5.514, 13.97], [6.038, 5.028, 21.716], [2.367, 9.921, 19.243], [0.843, 8.796, 20.047], [9.961, 2.188, 17.969], [4.285, 3.612, 22.2], [0.542, 6.931, 17.967], [2.008, 4.141, 18.175], [6.038, 10.278, 21.726], [0.785, 4.978, 23.673], [7.784, 10.232, 23.687], [7.788, 4.979, 23.673], [2.536, 5.026, 21.717], [7.752, 3.218, 20.042], [8.88, 8.028, 17.058], [2.389, 2.754, 19.468], [7.783, 2.174, 23.729], [8.741, 7.146, 12.431], [7.783, 7.419, 23.731], [4.3, 3.107, 14.911], [6.035, 6.274, 23.303], [7.4, 5.37, 19.357], [4.284, 2.172, 23.731], [0.786, 8.866, 22.213], [10.436, 6.996, 16.041], [9.772, 1.601, 19.912], [2.537, 2.498, 21.916], [9.536, 7.751, 21.921], [7.786, 8.865, 22.212], [9.535, 10.278, 21.731], [5.202, 4.135, 16.401], [6.035, 7.751, 21.92], [2.535, 10.279, 21.728], [9.535, 6.273, 23.303], [9.534, 1.031, 23.312], [2.535, 6.274, 23.303], [0.726, 9.866, 17.449], [0.162, 4.953, 18.427], [0.786, 2.174, 23.727], [9.676, 8.242, 19.115], [6.035, 1.027, 23.31], [3.29, 1.142, 18.607], [4.88, 0.346, 17.242], [4.244, 3.238, 20.116], [2.826, 0.547, 14.674], [1.149, 1.034, 19.885], [9.213, 6.308, 19.509], [5.21, 2.323, 17.385], [9.535, 2.499, 21.917], [4.29, 10.23, 23.685], [1.87, 7.624, 15.659], [4.287, 4.978, 23.673], [9.019, 2.861, 15.344], [4.117, 5.802, 16.207], [0.005, 5.009, 16.367], [1.822, 9.755, 15.703], [9.536, 5.026, 21.715], [6.034, 2.499, 21.917], [7.784, 3.613, 22.198], [2.536, 7.752, 21.921], [5.399, 0.511, 15.346], [5.915, 2.522, 19.326], [2.536, 1.029, 23.311], [0.458, 3.489, 20.065], [0.786, 7.418, 23.732], [7.165, 0.945, 12.728], [3.215, 9.602, 17.169], [6.322, 6.938, 19.022], [6.922, 4.5, 15.653], [1.82, 2.125, 11.233], [5.998, 4.357, 18.357], [0.297, 0.91, 15.56], [7.92, 8.756, 20.121], [7.679, 9.117, 16.262], [3.208, 6.621, 15.032], [8.608, 4.649, 17.784], [6.043, 0.507, 18.973], [9.116, 9.783, 12.314], [8.919, 8.539, 13.503], [9.0, 5.489, 12.922], [8.645, 4.434, 15.994], [8.384, 0.206, 16.286], [8.962, 5.785, 14.707], [10.308, 8.53, 14.599], [9.234, 10.443, 18.851], [7.512, 8.604, 14.597], [4.307, 1.473, 14.362], [9.851, 0.589, 17.21], [2.917, 8.724, 12.168]]}, "structure_after_r2SCAN": {"cell_angstrom": [10.5, 10.5, 29.0], "elements": "O Si Si O Si Si O O O O O O O O Si Si O Si O O Si O Si O O O O O O O O O Si Si Si Si O Si O O O O O O O O O Si Si Si O O Si O Si Si Si O O Si O Si O O O O O O O O Si O O O O Hf O Hf Hf O O Hf O O Hf O O O O O O O O O Hf O O O O Hf Hf O Hf Hf Hf O O Hf O Hf O O Hf Hf Hf O Hf O Hf Hf O Hf O O O O O O O O O O O O Hf O O Hf O O Hf Hf O O O O O O Ge O O O Ge Ge O O O Ge Ge Ge O O O O O Ge Ge O", "tags": "001111010100100111101010100001111000001110011111100001000101111000001001212112212111211222221112121212211222212222211212111111122121111222211212111111111111111111111111", "positions_angstrom": [[3.792, 8.636, 7.654], [7.759, 6.128, 5.921], [9.778, 1.256, 9.5], [3.915, 7.804, 14.313], [0.103, 8.714, 8.972], [2.193, 9.508, 10.975], [2.529, 9.743, 5.725], [4.075, 5.41, 9.876], [0.84, 8.974, 7.529], [9.661, 7.384, 8.971], [9.82, 1.981, 8.057], [0.315, 0.647, 6.037], [1.158, 8.545, 10.193], [5.934, 2.507, 5.631], [5.158, 8.145, 8.396], [5.646, 0.362, 11.958], [7.856, 4.152, 12.018], [3.238, 0.977, 9.033], [4.364, 1.201, 12.507], [5.305, 6.587, 8.013], [10.011, 2.006, 14.52], [7.894, 6.068, 7.532], [5.116, 6.436, 10.631], [7.062, 10.428, 5.585], [6.579, 3.07, 9.784], [6.581, 5.103, 5.473], [7.075, 1.338, 7.783], [5.059, 8.904, 5.348], [7.426, 7.683, 5.512], [5.134, 7.974, 10.002], [-0.017, 4.85, 12.653], [5.917, 0.571, 10.354], [7.391, 4.336, 10.446], [0.003, 4.905, 6.06], [1.467, 10.311, 6.81], [2.9, 5.617, 5.854], [6.392, 8.9, 7.653], [5.436, 4.038, 5.939], [2.09, 3.26, 12.305], [4.761, 6.715, 12.17], [8.536, 1.277, 10.574], [0.161, 3.307, 5.907], [8.515, 2.015, 5.734], [6.522, 5.694, 10.471], [1.538, 0.304, 11.718], [0.309, 2.21, 10.291], [2.984, 2.202, 10.04], [8.503, 0.759, 12.123], [6.093, 1.624, 9.092], [7.073, 1.446, 6.165], [10.377, 5.223, 7.659], [4.625, 1.343, 8.363], [3.629, 8.592, 6.018], [8.739, 4.808, 9.656], [6.535, 8.962, 6.014], [9.963, 1.967, 6.437], [4.356, 5.309, 8.278], [0.736, 3.051, 14.455], [9.2, 5.596, 5.339], [1.26, 4.141, 13.371], [3.256, 10.104, 9.902], [4.284, 8.156, 12.763], [9.907, 10.156, 9.259], [1.372, 5.433, 5.386], [4.016, 4.548, 5.267], [2.956, 5.472, 7.48], [5.168, 4.098, 7.554], [2.117, 0.875, 7.884], [9.61, 1.531, 13.018], [3.246, 7.139, 5.447], [9.157, 5.873, 8.512], [5.376, 9.314, 12.431], [3.801, 7.09, 23.544], [5.81, 8.829, 17.066], [0.304, 9.904, 23.499], [5.612, 8.529, 19.192], [3.647, 8.711, 19.744], [0.303, 3.284, 22.009], [3.804, 8.536, 22.022], [2.204, 5.331, 13.897], [5.555, 4.699, 21.527], [1.905, 9.625, 19.071], [0.379, 8.5, 19.872], [9.478, 1.904, 17.79], [3.802, 3.283, 22.011], [0.146, 6.68, 17.838], [1.552, 3.841, 18.012], [5.555, 9.949, 21.537], [0.302, 4.649, 23.484], [7.3, 9.903, 23.498], [7.305, 4.65, 23.484], [2.053, 4.698, 21.528], [7.305, 2.844, 19.853], [8.463, 7.753, 16.889], [1.912, 2.442, 19.299], [7.3, 1.846, 23.54], [8.641, 7.005, 12.301], [7.3, 7.09, 23.543], [3.901, 2.878, 14.777], [5.552, 5.946, 23.114], [6.972, 5.067, 19.184], [3.801, 1.844, 23.542], [0.303, 8.537, 22.024], [10.1, 6.784, 15.931], [9.271, 1.318, 19.723], [2.053, 2.169, 21.727], [9.053, 7.423, 21.732], [7.303, 8.537, 22.023], [9.051, 9.949, 21.542], [4.825, 3.872, 16.265], [5.552, 7.422, 21.731], [2.052, 9.95, 21.54], [9.052, 5.944, 23.114], [9.051, 0.702, 23.123], [2.052, 5.945, 23.114], [0.268, 9.561, 17.26], [-0.266, 4.692, 18.286], [0.303, 1.846, 23.539], [9.206, 7.973, 18.953], [5.552, 0.698, 23.121], [2.835, 0.845, 18.452], [4.432, 0.056, 17.055], [3.768, 2.926, 19.933], [2.449, 0.319, 14.503], [0.659, 0.737, 19.694], [8.769, 6.03, 19.335], [4.767, 2.028, 17.215], [9.052, 2.17, 21.728], [3.807, 9.902, 23.496], [1.542, 7.397, 15.507], [3.804, 4.649, 23.484], [8.688, 2.682, 15.132], [3.831, 5.606, 16.159], [-0.404, 4.795, 16.238], [1.379, 9.54, 15.511], [9.053, 4.698, 21.527], [5.551, 2.17, 21.728], [7.301, 3.285, 22.01], [2.053, 7.424, 21.732], [5.014, 0.255, 15.177], [5.441, 2.196, 19.162], [2.052, 0.7, 23.122], [-0.029, 3.193, 19.883], [0.303, 7.09, 23.543], [6.992, 0.929, 12.672], [2.766, 9.341, 16.986], [5.908, 6.624, 18.809], [6.535, 4.244, 15.486], [1.734, 1.989, 11.216], [5.565, 4.035, 18.215], [-0.062, 0.721, 15.456], [7.43, 8.452, 19.934], [7.273, 8.84, 16.08], [2.966, 6.469, 14.982], [8.183, 4.368, 17.621], [5.558, 0.178, 18.791], [8.836, 9.666, 12.206], [8.654, 8.4, 13.373], [8.836, 5.357, 12.844], [8.257, 4.221, 15.825], [7.986, -0.071, 16.067], [8.594, 5.633, 14.593], [10.01, 8.404, 14.517], [8.76, 10.144, 18.659], [7.203, 8.343, 14.398], [3.932, 1.248, 14.223], [9.416, 0.304, 17.038], [2.876, 8.58, 12.088]]}, "run_times": ["melt and quench of 2 cells with the learned potential PET-MAD, 64 runs (168 atoms): 2,081 to 5,471 s each on 4 vCPUs (AMD EPYC, Intel Xeon).", "r²SCAN relaxation, 127 runs (168 atoms): 105 to 749 s each on 16 vCPUs (AMD EPYC, Intel Xeon).", "HSE06 single point, 4 runs (168 atoms): 431 to 1,491 s each on 16 vCPUs (AMD EPYC, Intel Xeon)."]}